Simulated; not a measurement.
{"formula": "Ba3Sr8Ca3", "space_group": "C2/m", "property": "orbital make-up of the electronic states", "method": {"name": "r²SCAN, with Löwdin's projections of the states", "program": "our DFT code", "known_error": "In our tests on 61 crystals, our DFT code and VASP agreed within 0.05 eV on a centre and 1 point on a share nine times in ten, but another choice of orbitals often changes a share by 10 to 60% of itself, and typically moves a centre by 0.1 eV, or by 0.3 for an early metal's d and 0.7 for a metal's p."}, "notes": ["Our DFT code projects the states on free atoms' orbitals, made orthogonal by Löwdin's method, and our own script averages over energy, so counts and shares are approximate.", "A shell's centre is the mean energy of the middle 80% of its filled states, over all its element's atoms, and its marks are the means around their 10% and 90% points. Its count includes its share of the bonds, so a formally empty shell has one too.", "Energies are from the Fermi level, and states are counted down to −17 eV. A shell may have gaps between its marks, so its centre is a mean and needn't be a level. Weight in a distant band can pull a mark far out, and the centre too.", "Densities of states are of both spins, and are converged to about 5%, except beside narrow peaks and in dips. Those at the Fermi level are averaged over about 0.1 eV, so beside a steep edge they take in its tail.", "The rest of the states lies in shells that aren't named, such as most elements' outer s, or in no orbital, as between the atoms. Most metals' empty p shells aren't projected on, so their neighbours' counts and shares take in part of that weight.", "The empty d shells of Ba, Sr and Ca are projected on for the shares, and not for the counts.", "The d shells of Ba, Sr and Ca are wide enough to take in part of the neighbours' states, so their weight at the Fermi level can be too high.", "These states are calculated without spin–orbit coupling, which would split Ba 5p."], "caution": "The crystal's structure or ground state is in some doubt; see the notes after the results.", "values": {"filled_shells": {"Ba 5p": {"electrons_per_atom": 6.0, "centre_eV": -14.71, "lower_mark_eV": -15.1, "upper_mark_eV": -14.5}}, "states_at_the_fermi_level_per_eV_per_atom": 0.87, "mean_states_per_eV_per_atom_in_ranges_from_the_fermi_level": {"−1.5 to 0 eV": 0.89, "−0.3 to 0 eV": 0.92, "0 to 0.3 eV": 0.97, "0 to 1.5 eV": 1.56}, "shares_at_the_fermi_level_percent": {"Sr 4d": 45, "Ba 5d": 22, "Ca 3d": 12, "the rest": 21}, "states_at_the_fermi_level_per_eV_per_atom_of_its_element": {"Ba 5d": 0.89, "Sr 4d": 0.68, "Ca 3d": 0.51}}, "structure": {"cell": {"a": 27.374, "b": 4.216, "c": 18.165, "beta": 131.03}, "sites": [["Ba", "2a", 0, 0, 0], ["Ba", "4i", 0.3532, 0, 0.2438], ["Sr", "4i", 0.1698, 0, 0.9859], ["Sr", "4i", 0.1722, 0, 0.364], ["Sr", "4i", 0.3543, 0, 0.4613], ["Sr", "4i", 0.4992, 0, 0.7628], ["Ca", "2c", 0, 0, 0.5], ["Ca", "4i", 0.2989, 0, 0.7944]], "relaxed_in": "r²SCAN", "starting_structure": "a calculated one from the Alexandria database"}, "ground_state": {"method": "r²SCAN", "program": "our DFT code", "energy_above_hull_meV_per_atom": 60, "magnetic_order": "ferromagnetic", "kind_of_order_is_decided_in_this_method": false}, "notes_on_the_results": {"notes": ["Within 1.5 eV of the Fermi level the density of states, per eV and atom and averaged over about 0.1 eV, is highest (1.95) at +1.00 eV. Within 1.5 eV of the Fermi level it is lowest (0.63) at the lower end of that range.", "The remaining notes are on the crystal's structure and ground state.", "The magnetic order is undecided, since the lowest states are too close to rank with confidence. DFT often gives a metal weak moments that the real one lacks, so this one's may not be real."]}, "run_times": {"this_property": ["Our DFT code, r²SCAN single point with density of states, with its SCF unconverged, 2 runs (14 atoms, 9×9×9 k-mesh, 16×16×16 k-mesh for the density of states, spin-polarised): 88 to 94 min each on 16 vCPUs (AMD EPYC).", "Our DFT code, r²SCAN single point with density of states, 2 runs (14 atoms, 9×9×9 k-mesh, 16×16×16 k-mesh for the density of states, spin-polarised): 92 to 94 min each on 32 vCPUs (Intel Xeon).", "Together these used 147 vCPU-hours.", "Of these, the runs added for the analysis of the shells (methods run: r²SCAN) used 72 vCPU-hours.", "Of these, the runs added for the analysis of the Fermi level (methods run: r²SCAN) used 75 vCPU-hours.", "A calculation may also rest on runs that weren't added for it."]}}